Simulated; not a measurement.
{"formula": "La2In", "space_group": "Pnma", "property": "relaxed structure and formation energy", "method": {"name": "r²SCAN", "program": "dft", "known_error": "On alloys and other crystals with few anions or none in our tests, it missed measured formation enthalpies by 0.05 eV per atom and volumes by 1.5% on average. Its competing phases and elements may have used any of our builds. Put on one zero, their energies agreed within 0.13 meV per atom in nine of ten, but about one magnetic run in fifty ended in another state."}, "notes": ["A learned potential took the relaxation's first steps, and DFT finished it. No distortion of lower symmetry was looked for, except any that an order of spins or orbitals brings, so the crystal may be unstable against one.", "The hull is built from a list of measured and predicted phases of these elements, in the same method. Most of those were relaxed by a learned potential and then loosely by DFT, which in a few left the potential's cell as it was.", "The states at the Fermi level are averaged over about 0.1 eV.", "A label such as La1 counts that element's sites, in the structure's order.", "The formation energy is relative to double hcp La and tetragonal In."], "caution": "Some of these results are doubtful; see the notes after them.", "values": {"formation_energy_eV_per_atom": -0.491, "energy_above_hull_meV_per_atom": 4, "cohesive_energy_eV_per_atom": 3.91, "band_gap_eV": 0.0, "states_at_fermi_level_per_eV_per_atom": 0.98, "unenhanced_sommerfeld_coefficient_mJ_per_K2_per_mol_of_atoms": 2.32, "density_g_per_cm3": 6.53, "volume_Å3_per_atom": 33.26, "magnetic_order": "ferromagnetic", "kind_of_order_is_decided_in_this_method": false, "net_moment_μB_per_formula_unit": 0.87, "dimensions_of_bonding": 3, "is_polar": false, "nearest_neighbours_Å": {"La–In": 3.28}, "neighbours": {"La1": "6 In (3 at 3.50, 2 at 3.88 and 1 at 4.24 Å) and 8 La at 3.57 to 4.02 Å", "La2": "5 In at 3.28 to 3.66 Å and 6 La at 3.57 to 4.02 Å", "In": "11 La at 3.28 to 4.24 Å"}, "lowest_mixture_of_other_formulas": [{"formula": "La5In3", "space_group": "I4/mcm", "share_of_atoms": 0.667, "formation_energy_eV_per_atom": -0.547, "structure_is_by_analogy": true}, {"formula": "La3In", "space_group": "P6_3/mmc", "share_of_atoms": 0.333, "formation_energy_eV_per_atom": -0.392, "structure_is_by_analogy": true}], "energy_above_that_mixture_meV_per_atom": 4}, "structure": {"cell": {"a": 7.1, "b": 5.592, "c": 10.052}, "sites": [["La", "4c", 0.0027, 0.25, 0.2135], ["La", "4c", 0.2234, 0.25, 0.5818], ["In", "4c", 0.2384, 0.25, 0.908]], "relaxed_in": "r²SCAN", "before_relaxation": {"source": "a calculated one from the Alexandria database", "space_group": "Pnma", "cell": {"a": 7.024, "b": 5.504, "c": 10.242}, "sites": [["La", "4c", 0.0215, 0.25, 0.205], ["La", "4c", 0.2072, 0.25, 0.5772], ["In", "4c", 0.2243, 0.25, 0.8984]]}}, "notes_on_the_results": {"notes": ["Without a learned potential's first steps, DFT ends in a similar structure, which isn't clearly lower.", "The La₃In in the mixture lies 6 meV per atom below a measured form, which is in space group Pm-3m (COD 1538828).", "Another structure of this formula, one from the Materials Project in space group P6_3/mmc, lies 7 meV per atom above the crystal.", "The relaxed crystal is itself among the listed phases, one built by analogy with a form of La₂Os.", "The magnetic order is undecided, since the lowest states are too close to rank with confidence. DFT often gives a metal weak moments that the real one lacks, so this one's may not be real."]}, "run_times": {"relaxation_and_ground_state": ["The learned potential PET-MAD, first guess at the structure, which DFT may not use (12 atoms): 12 s on 4 vCPUs (AMD EPYC).", "r²SCAN single point, 24 runs (12 atoms): from 16 s (80 k-points, light settings) to 2.3 min (80 k-points, spin-polarised, light settings) on 4 vCPUs, summing to 32 min.", "r²SCAN single point, 36 runs: from 11 s (12 atoms, 224 k-points) to 86 s (24 atoms, 48 k-points, spin-polarised, light settings) on 16 vCPUs, summing to 24 min.", "r²SCAN relaxation, 3 runs (12 atoms): from 21 s (96 k-points, 8 steps) to 61 s (108 k-points, spin-polarised, 7 steps) on 16 vCPUs (AMD EPYC), summing to 1.9 min.", "r²SCAN relaxation (12 atoms, 36 k-points, 4 steps): 21 s on 4 vCPUs (AMD EPYC).", "r²SCAN single point, 3 runs (12 atoms, 80 k-points, spin-polarised, light settings): 3.5 to 6.7 min each on 4 vCPUs (Intel Xeon), summing to 16 min.", "r²SCAN single point, 12 runs (12 atoms, 80 k-points, spin-polarised, light settings): 43 s to 2.6 min each on 16 vCPUs (AMD EPYC), summing to 24 min.", "r²SCAN single point with band energies (12 atoms, 224 k-points, bands at 135 k-points, spin-polarised): 75 s on 16 vCPUs (AMD EPYC).", "Together these used 17 vCPU-hours."]}}